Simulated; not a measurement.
{"property": "adsorption energy", "adsorbate": "SiH3", "adsorbate_name": "silyl radical", "adsorbate_formula": "H3Si", "surface": "α-quartz SiO₂(0001) with 9.7 geminal silanols per nm²", "series": ["Adsorption of SiHx on α-quartz SiO₂(0001) with 9.7 geminal silanols per nm², changing the number of H", "Adsorption of SiH3 on hydroxylated SiO₂, changing its form and face"], "definition": "The energy of the slab with one adsorbate, less those of the relaxed clean slab and the free adsorbate, so that a negative one means binding. It has no zero-point, thermal or spin–orbit term.", "method": "Plane-wave PAW DFT, with a dipole correction and Gaussian smearing of 0.01 eV, extrapolated to none. r²SCAN+rVV10 relaxed the slabs at a cutoff of 570 eV with the Γ point. rev-vdW-DF2, RPBE-D3, HSE06-D3 and ωB97M-V are self-consistent single points on those structures, at 510 eV (570 for ωB97M-V). D3 is the dftd3 library's, with zero damping for RPBE and Becke–Johnson damping for HSE06. The free adsorbate is in a box, at Γ. The DFT code's cutoffs are the middle of a smooth edge, and its single points have its search for lower electronic states. Its runs with the adsorbate are spin-polarised, with the total moment held.", "slab": "The slab was cut from the bulk crystal, with five planes of Si. Its lowest layers are held at the bulk's places, and their cut bonds are capped with OH. Its top was annealed with the learned potential PET-MAD-S 1.6, and r²SCAN+rVV10 then chose among several forms. Its cell has 35 Si, 84 O and 28 H, and one adsorbate on one side, which is 0.70 per nm².", "search": "The learned potential PET-MAD with D3 proposed poses from 80 starts and 48 further moves. DFT took a few steps in 7 trials, and went on to relax 4. The search was for the whole molecule, and didn't look for its reactions, whose products may lie much lower. Starts were put in contact, so a barrier may lie between the gas and a structure here.", "known_errors": "Against 14 measured energies of small molecules on hydroxylated silica, r²SCAN+rVV10 failed our check. It missed them by 0.51 eV on average (95% of their mean), mostly binding too strongly, and changes between like cases by 0.30 eV (326%). The other methods' errors in the energies were 83% in rev-vdW-DF2, 78% in RPBE-D3, 101% in HSE06-D3 and 93% in ωB97M-V. All but one of those cases set a powder against the best site of a small patch of glass, which has deep hollows and strained Si. They leave out additions across a Si–O bond, by a rule made after the first results. On quartz, the one crystal, r²SCAN+rVV10's error was 5%. None of those adsorbates had Si. In 76 adsorptions of molecules on silicon and, less often, its oxide and nitride, mostly weak ones, the mean differences from our values corrected to CCSD(T) were 8% (0.05 eV) for r²SCAN+rVV10, 10% for rev-vdW-DF2, 12% for ωB97M-V, 15% for RPBE-D3 and 17% for HSE06-D3. In 70 random cases, two searches that were at least as thorough as this one differed by over 0.05 eV in five (by up to 1.2 eV, or about 50%), and in a sixth only one of them found a minimum with the molecule whole. So a lower structure is missed in a few per cent or more. In 25 cases, 1.3 to 2 times the area moved the energy by 0.02 eV on average (1%), and 0.19 at most. In 27 cases on nine crystalline faces, a slab half as thick again moved it by 0.01 eV on average (1%) and 0.08 at most, but on rutile TiO₂(110) the thickness moved it by up to 0.3 eV (12%).", "adsorption_energy_eV": {"r²SCAN+rVV10": -0.2, "rev-vdW-DF2": -0.16, "RPBE-D3": -0.19, "HSE06-D3": -0.23, "ωB97M-V": -0.21}, "agreement": "The 5 functionals agree on the sign. They span 0.07 eV, or 35% of r²SCAN+rVV10's value.", "in_r²SCAN+rVV10": {"geometry": {"about": "A bond here is a distance within 0.4 Å of the sum of two covalent radii, or 0.3 Å with H.", "binding": "No atom of it is within bonding distance of the surface, and it has no ordinary hydrogen bond.", "pair_that_comes_nearest_to_a_bond_ang": {"adsorbate H to surface Si": 3.12}, "height_of_its_lowest_Si_over_the_outermost_O_ang": 2.67, "its_most_changed_bonds_free_and_adsorbed_ang": {"Si–H": [[1.482, 1.483], [1.482, 1.483], [1.482, 1.483]]}, "largest_move_in_the_slab_but_for_H_ang": {"O": 0.02}, "shortest_distance_to_its_periodic_images_ang": 10.71}, "parts_of_the_energy_eV": {"straining_the_slab": 0.0, "straining_the_adsorbate": 0.0, "joining_the_two_in_those_shapes": -0.2}, "rVV10's_term_within_the_whole_eV": -0.12, "bader_charges_e": {"net_on_the_adsorbate's_atoms": 0.02}, "dipole_of_the_free_adsorbate_debye": 0.02, "shift_of_the_vacuum_level_on_adsorption_eV": -0.04, "moments_muB": {"free_adsorbate": 1.0, "clean_slab": 0.0, "slab_with_the_adsorbate": 1.0, "of_which_on_the_adsorbate_by_hirshfeld": 0.97}, "vibrations": {"about": "Harmonic and unscaled. The slab is fixed. Modes against the surface are rough, and those under 100 cm⁻¹ aren't listed.", "free_per_cm": [2242, 2241, 2203, 932, 931, 718], "adsorbed_per_cm": [2243, 2238, 2201, 936, 926, 737, 202, 149], "change_of_zero_point_energy_on_adsorption_eV": 0.03}, "structure": {"about": "In Å, from the slab's nearest atom, with z along the outward normal.", "cell_ang": [[12.878, 0.0, 0.0], [-6.439, 11.153, 0.0], [0.0, 0.0, 26.0]], "adsorbate": ["Si -2.55 0.47 2.64", "H -3.57 1.54 2.74", "H -2.17 0.24 1.23", "H -1.35 0.78 3.46"], "nearest_atoms_of_the_slab": ["H 0.00 0.00 0.00", "H -1.29 -1.96 0.10", "O -2.77 -0.18 -1.41", "H -2.21 2.81 0.10", "H -4.60 1.58 -0.02", "O -0.33 -1.78 0.10", "O -4.94 -0.19 0.10", "O 0.42 0.86 -0.20", "Si -4.02 -1.08 -0.92", "O -1.26 3.01 0.10", "O -3.28 -2.34 -0.21", "O -4.19 2.45 -0.21", "Si -0.33 2.11 -0.91", "O -1.25 1.75 -2.20"]}}, "orbital_levels_from_the_vacuum_eV": {"about": "A thin slab's edges differ from a thick crystal's, and may be those of either face. An empty level within 1.2 eV of the vacuum is left out.", "r²SCAN+rVV10": {"clean_slab_over_the_whole_zone": {"highest_filled": -8.37, "lowest_empty": -1.91}, "free_adsorbate": {"highest_filled": -5.62, "lowest_empty": -2.9}, "with_the_adsorbate_on_the_mesh": {"highest_filled": -5.71, "lowest_empty": -3.08, "shares_of_those_on_the_adsorbate": [0.96, 0.93]}}, "HSE06": {"clean_slab_over_the_whole_zone": {"highest_filled": -9.29, "lowest_empty": -1.64}, "free_adsorbate": {"highest_filled": -5.98, "lowest_empty": -2.91}, "with_the_adsorbate_on_the_mesh": {"highest_filled": -6.04, "lowest_empty": -2.98, "shares_of_those_on_the_adsorbate": [0.97, 0.93]}}}, "runs_below": "They are those on the slab with its adsorbate, and any that ran out of memory. The references' had like inputs, and are left out with their warnings. The first steps were stopped after six on purpose, which the DFT code can call a failure.", "run_times": ["search for poses with the learned potential PET-MAD-S 1.6.0 and D3 (151 atoms): 1,409 s on 16 vCPUs (Intel Xeon).", "r²SCAN+rVV10 first steps from several poses in the DFT code, 2 runs (151 atoms): 202 to 713 s each on 8 vCPUs (AMD EPYC, Intel Xeon).", "r²SCAN+rVV10 relaxation, 4 runs (151 atoms): 408 to 1,126 s each on 8 vCPUs (AMD EPYC, Intel Xeon).", "r²SCAN+rVV10 forces at displaced structures, for vibrations, in the DFT code (151 atoms): 1,778 s on 8 vCPUs (AMD EPYC).", "r²SCAN+rVV10 single point, 2 runs (151 atoms): 106 to 236 s each on 8 vCPUs (AMD EPYC).", "rev-vdW-DF2 and RPBE single points (151 atoms): 274 s on 8 vCPUs (Intel Xeon).", "HSE06 single point (151 atoms): 699 s on 8 vCPUs (AMD EPYC).", "run in the DFT code that needed more memory: 448 s on 8 vCPUs (AMD EPYC).", "ωB97M-V single point (151 atoms): 1,552 s on 16 vCPUs (Intel Xeon)."]}